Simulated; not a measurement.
{"formula": "KGaH4", "space_group": "Pnma", "property": "band gap under pressure", "method": {"name": "r²SCAN, from cells of slightly less and more volume with the shape and atoms relaxed, at 0 K", "program": "our DFT code", "known_error": "In our tests of r²SCAN on nine mostly stiff crystals without moments, the gap's dE/d ln V was on average 1.0 eV from the measured one and its dE/dP 7 meV per GPa, though a soft crystal's error per GPa can be many times that."}, "notes": ["The remaining notes are on the crystal's structure and ground state.", "The gap in r²SCAN is typically 20 to 30% too narrow, by our tests."], "caution": "Some of these results are doubtful; see the notes after them.", "values": {"gap_slope_with_pressure_meV_per_GPa": 17.1, "gap_slope_with_log_volume_eV": -0.23, "least_direct_gap_slope_with_log_volume_eV": -1.09, "hydrostatic_bulk_modulus_GPa": 13.4}, "structure": {"cell": {"a": 8.944, "b": 5.511, "c": 7.213}, "sites": [["K", "4c", 0.1793, 0.25, 0.1651], ["Ga", "4c", 0.0668, 0.25, 0.6905], ["H", "4c", 0.1998, 0.25, 0.546], ["H", "4c", 0.4078, 0.25, 0.904], ["H", "8d", 0.0835, 0.0175, 0.8198]], "relaxed_in": "r²SCAN", "starting_structure": "a measured one, of the deuterated compound, from the Crystallography Open Database"}, "ground_state": {"method": "r²SCAN", "program": "our DFT code", "energy_above_hull_meV_per_atom": 0, "band_gap_eV": 5.56, "magnetic_order": "none"}, "notes_on_the_results": {"notes": ["With 2% less and more volume (steps of 0.02 in ln V), and the shape and atoms relaxed, the pressure changes by +0.28 and −0.26 GPa, which is a bulk modulus of 13.4 GPa. Each 1% of volume changes a by 0.32%, b by 0.33% and c by 0.35%.", "The r²SCAN gap changes by +3 meV when squeezed and by −6 meV when stretched, so dE/d ln V is −0.23 eV and dE/dP is 17.1 meV per GPa. The two sides differ, so that slope is rough.", "The least direct gap changes by +20 meV when squeezed and by −23 meV when stretched, so its dE/d ln V is −1.09 eV and its dE/dP is 80.9 meV per GPa.", "A slope of under 1 eV in the volume is within the method's error, so even its sign is unsure.", "The remaining notes are on the crystal's structure and ground state.", "An estimate puts this formula's other structure higher. It rests on a stored DFT result in ABINIT's r²SCAN, shifted by a fit to the scale of our DFT code's r²SCAN. Only the shift depends on a structure that a learned potential relaxed."]}, "run_times": {"this_property": ["Our DFT code, r²SCAN relaxation in a fixed cell, 8 runs (24 atoms, 120 k-points): from 8 s (1 step) to 19 s (5 steps) on 16 vCPUs (AMD EPYC), summing to 98 s.", "Our DFT code, r²SCAN single point with band energies, 3 runs (24 atoms): from 6 s (36 k-points, bands at 31 k-points) to 8 s (24 k-points, bands at 32 k-points) on 16 vCPUs (AMD EPYC), summing to 21 s.", "Together these used 32 vCPU-minutes."]}}